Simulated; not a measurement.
{"formula": "Ge3S2Cl2", "space_group": "C2/m", "property": "band gap", "method": {"name": "HSE06, without phonons or spin–orbit coupling, but for the values that name the coupling", "program": "dft", "known_error": "In our tests on 150 semiconductors to which it gave 1 to 4 eV, HSE06 missed the measured gap by 0.3 eV on average, and was up to about 1 eV too narrow in ionic ones."}, "notes": ["HSE06's band edges were sought on its k-mesh, at points where the ground state's bands lie at or near their edges, and where its own levels pointed to a narrower gap. So a place that symmetry doesn't fix is usually taken from those bands, and is only rough.", "Coordinates of k are in the reciprocal axes of the conventional cell."], "values": {"band_gap_eV": 1.44, "gap_type": "indirect", "valence_top_at": "near k = (0.87, 0.14, −0.14)", "conduction_bottom_at": "zone-boundary point k = (0, 0, 0.5)", "least_direct_gap_eV": 2.09, "least_direct_gap_at": "near k = (0.54, 0, −0.15)", "band_gap_with_spin_orbit_eV": 1.43}, "structure": {"cell": {"a": 15.208, "b": 3.696, "c": 5.822, "beta": 103.28}, "sites": [["Ge", "2a", 0, 0, 0], ["Ge", "4i", 0.2544, 0, 0.2605], ["S", "4i", 0.1584, 0, 0.8545], ["Cl", "4i", 0.4223, 0, 0.6994]], "relaxed_in": "r²SCAN+rVV10", "starting_structure": "a calculated one from the Alexandria database"}, "ground_state": {"method": "r²SCAN+rVV10", "program": "dft", "energy_above_hull_meV_per_atom": 75, "band_gap_eV": 1.06, "magnetic_order": "none"}, "notes_on_the_results": {"notes": ["The gap with spin–orbit coupling is HSE06's, less the 0.01 eV that the coupling takes from the gap in r²SCAN on this structure."]}, "run_times": {"this_property": ["HSE06 single point with band energies (7 atoms, 135 k-points, bands at 7 k-points): 22 s on 16 vCPUs (Intel Xeon).", "r²SCAN single point, 2 runs (7 atoms): 10 s (72 k-points) and 10 s (240 k-points) on 4 vCPUs.", "r²SCAN single point with band energies, 3 runs (7 atoms, 72 k-points): from 7 s (bands at 11 k-points) to 14 s (bands at 116 k-points) on 4 vCPUs (Intel Xeon), summing to 33 s.", "r²SCAN+SOC single point with band energies (7 atoms, 72 k-points, with a search for the band edges over many further k-points): 9 s on 16 vCPUs (Intel Xeon).", "Together these used 12 vCPU-minutes.", "Of these, the runs added for a study of the band edges with spin–orbit coupling (methods run: r²SCAN, r²SCAN+SOC) used 5.9 vCPU-minutes.", "A calculation may also rest on runs that weren't added for it."]}}